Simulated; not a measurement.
{"series": "Dopants on 6.25% of the N sites of GaN (2.7×10²¹ cm⁻³)", "what_changes": "the dopant", "about": "These values are gathered from the members' own records, and the series may have further members that aren't given here. A pair of members is compared in the methods that have both. The methods disagree on it if two put it in opposite orders, each by more than any stated margin, and it's otherwise too close to tell if one is within that margin. Signs are counted likewise. A percentage is null where the mean size is within the margin. Agreement between methods doesn't show that they're right.", "quantities": [{"quantity": "free electrons for each dopant, with holes negative", "methods_and_checks": ["Plane-wave PAW calculations in VASP 6.6.1 (our patched build) of ordered supercells with the undoped lattice, on r²SCAN's structures (with rVV10 in a layered host), with no spin–orbit coupling. Our own script unfolds their bands onto the host's."], "members": [{"member": "O", "note": "In HSE06, r²SCAN, TASK and LAK its effect on the Fermi level is uncertain.", "HSE06": 1.0, "r²SCAN": 1.0, "TASK": 1.0, "LAK": 1.0}, {"member": "F", "note": "It lowers its site's symmetry to the point group m. Another site or form lies close, and the other methods might prefer it. In HSE06, r²SCAN, TASK and LAK a band edge isn't well defined.", "HSE06": 0.0, "r²SCAN": 0.0, "TASK": 0.0, "LAK": 0.0}, {"member": "Si", "note": "In HSE06 it has a moment. In HSE06, r²SCAN, TASK and LAK a band edge isn't well defined.", "HSE06": 0.0, "r²SCAN": 0.0, "TASK": 0.0, "LAK": 0.0}, {"member": "P", "note": "In HSE06, r²SCAN, TASK and LAK a band edge isn't well defined.", "HSE06": 0.0, "r²SCAN": 0.0, "TASK": 0.0, "LAK": 0.0}, {"member": "S", "note": "In HSE06, r²SCAN, TASK and LAK its carriers are neither clearly free nor clearly bound. In HSE06, r²SCAN, TASK and LAK a band edge isn't well defined."}, {"member": "Cl", "note": "The dopant's neighbours lie only 2.40 Å from the next dopant's, so this structure and its levels may be peculiar to this array. In r²SCAN its carriers are neither clearly free nor clearly bound. In HSE06, r²SCAN, TASK and LAK a band edge isn't well defined.", "HSE06": 0.0, "TASK": 0.0, "LAK": 0.0}, {"member": "Ge", "note": "In HSE06 it has a moment. In HSE06, r²SCAN, TASK and LAK a band edge isn't well defined.", "HSE06": 0.0, "r²SCAN": 0.0, "TASK": 0.0, "LAK": 0.0}, {"member": "As", "note": "In HSE06, r²SCAN, TASK and LAK a band edge isn't well defined.", "HSE06": 0.0, "r²SCAN": 0.0, "TASK": 0.0, "LAK": 0.0}, {"member": "Se", "note": "In HSE06, r²SCAN, TASK and LAK its carriers are neither clearly free nor clearly bound. In HSE06, r²SCAN, TASK and LAK a band edge isn't well defined."}, {"member": "Sn", "note": "In HSE06 it has a moment. ", "HSE06": 0.0, "r²SCAN": 0.0, "TASK": 0.0, "LAK": 0.0}, {"member": "Sb", "note": "In HSE06, r²SCAN, TASK and LAK a band edge isn't well defined.", "HSE06": 0.0, "r²SCAN": 0.0, "TASK": 0.0, "LAK": 0.0}, {"member": "Te", "note": "The dopant's neighbours lie only 2.54 Å from the next dopant's, so this structure and its levels may be peculiar to this array. In HSE06, r²SCAN, TASK and LAK its carriers are neither clearly free nor clearly bound. In HSE06, r²SCAN, TASK and LAK a band edge isn't well defined."}, {"member": "Bi", "note": "In HSE06, r²SCAN, TASK and LAK other states lie between the host's edges, so the cell's own gap is narrower.", "HSE06": 0.0, "r²SCAN": 0.0, "TASK": 0.0, "LAK": 0.0}], "agreement": {"margin": 0.15, "all methods": {"on_each_member's_sign": {"agree": 1, "disagree": 0, "too_close_to_tell": 9}, "on_each_pair's_order": {"agree": 9, "disagree": 0, "too_close_to_tell": 36}}, "TASK against HSE06": {"on_each_member's_sign": {"agree": 1, "disagree": 0, "too_close_to_tell": 9}, "on_each_pair's_order": {"agree": 9, "disagree": 0, "too_close_to_tell": 36}, "mean_difference": 0.0, "mean_absolute_difference_as_percent_of_the_mean_size": null, "mean_absolute_difference_in_changes_between_members_as_percent_of_their_mean_size": 0.0}, "LAK against HSE06": {"on_each_member's_sign": {"agree": 1, "disagree": 0, "too_close_to_tell": 9}, "on_each_pair's_order": {"agree": 9, "disagree": 0, "too_close_to_tell": 36}, "mean_difference": 0.0, "mean_absolute_difference_as_percent_of_the_mean_size": null, "mean_absolute_difference_in_changes_between_members_as_percent_of_their_mean_size": 0.0}, "r²SCAN against HSE06": {"on_each_member's_sign": {"agree": 1, "disagree": 0, "too_close_to_tell": 8}, "on_each_pair's_order": {"agree": 8, "disagree": 0, "too_close_to_tell": 28}, "mean_difference": 0.0, "mean_absolute_difference_as_percent_of_the_mean_size": null, "mean_absolute_difference_in_changes_between_members_as_percent_of_their_mean_size": 0.0}}}, {"quantity": "the gap between the cell's own filled and empty bands, at the undoped lattice, in eV", "methods_and_checks": ["Plane-wave PAW calculations in VASP 6.6.1 (our patched build) of ordered supercells with the undoped lattice, on r²SCAN's structures (with rVV10 in a layered host), with no spin–orbit coupling. Our own script unfolds their bands onto the host's. It's over the k-points that were run, and counts the dopant's own bands. It's negative where they overlap, and isn't given where the carriers are clearly free or a band is partly filled. "], "members": [{"member": "O", "note": "In HSE06, r²SCAN, TASK and LAK its effect on the Fermi level is uncertain."}, {"member": "F", "note": "It lowers its site's symmetry to the point group m. Another site or form lies close, and the other methods might prefer it. In HSE06, r²SCAN, TASK and LAK a band edge isn't well defined.", "HSE06": 1.775, "r²SCAN": 1.223, "TASK": 1.738, "LAK": 1.52}, {"member": "Si", "note": "In HSE06 it has a moment. In HSE06, r²SCAN, TASK and LAK a band edge isn't well defined."}, {"member": "P", "note": "In HSE06, r²SCAN, TASK and LAK a band edge isn't well defined.", "HSE06": 2.38, "r²SCAN": 1.61, "TASK": 2.223, "LAK": 2.025}, {"member": "S", "note": "In HSE06, r²SCAN, TASK and LAK its carriers are neither clearly free nor clearly bound. In HSE06, r²SCAN, TASK and LAK a band edge isn't well defined."}, {"member": "Cl", "note": "The dopant's neighbours lie only 2.40 Å from the next dopant's, so this structure and its levels may be peculiar to this array. In r²SCAN its carriers are neither clearly free nor clearly bound. In HSE06, r²SCAN, TASK and LAK a band edge isn't well defined.", "HSE06": 0.735, "r²SCAN": 0.197, "TASK": 0.641, "LAK": 0.454}, {"member": "Ge", "note": "In HSE06 it has a moment. In HSE06, r²SCAN, TASK and LAK a band edge isn't well defined."}, {"member": "As", "note": "In HSE06, r²SCAN, TASK and LAK a band edge isn't well defined.", "HSE06": 1.911, "r²SCAN": 1.182, "TASK": 1.764, "LAK": 1.554}, {"member": "Se", "note": "In HSE06, r²SCAN, TASK and LAK its carriers are neither clearly free nor clearly bound. In HSE06, r²SCAN, TASK and LAK a band edge isn't well defined."}, {"member": "Sn", "note": "In HSE06 it has a moment. "}, {"member": "Sb", "note": "In HSE06, r²SCAN, TASK and LAK a band edge isn't well defined.", "HSE06": 0.782, "r²SCAN": 0.128, "TASK": 0.588, "LAK": 0.41}, {"member": "Te", "note": "The dopant's neighbours lie only 2.54 Å from the next dopant's, so this structure and its levels may be peculiar to this array. In HSE06, r²SCAN, TASK and LAK its carriers are neither clearly free nor clearly bound. In HSE06, r²SCAN, TASK and LAK a band edge isn't well defined."}, {"member": "Bi", "note": "In HSE06, r²SCAN, TASK and LAK other states lie between the host's edges, so the cell's own gap is narrower.", "HSE06": 0.316, "r²SCAN": -0.002, "TASK": 0.133, "LAK": 0.0}], "agreement": {"margin": 0.01, "all methods": {"on_each_member's_sign": {"agree": 5, "disagree": 0, "too_close_to_tell": 1}, "on_each_pair's_order": {"agree": 13, "disagree": 2}}, "r²SCAN against HSE06": {"on_each_member's_sign": {"agree": 5, "disagree": 0, "too_close_to_tell": 1}, "on_each_pair's_order": {"agree": 13, "disagree": 2}, "mean_difference": -0.594, "mean_absolute_difference_as_percent_of_the_mean_size": 45.1, "mean_absolute_difference_in_changes_between_members_as_percent_of_their_mean_size": 19.8}, "TASK against HSE06": {"on_each_member's_sign": {"agree": 6, "disagree": 0}, "on_each_pair's_order": {"agree": 14, "disagree": 1}, "mean_difference": -0.135, "mean_absolute_difference_as_percent_of_the_mean_size": 10.3, "mean_absolute_difference_in_changes_between_members_as_percent_of_their_mean_size": 7.2}, "LAK against HSE06": {"on_each_member's_sign": {"agree": 5, "disagree": 0, "too_close_to_tell": 1}, "on_each_pair's_order": {"agree": 14, "disagree": 1}, "mean_difference": -0.323, "mean_absolute_difference_as_percent_of_the_mean_size": 24.5, "mean_absolute_difference_in_changes_between_members_as_percent_of_their_mean_size": 5.7}}}, {"quantity": "the change in the gap between the host's band edges, at the undoped lattice, in eV", "methods_and_checks": ["Plane-wave PAW calculations in VASP 6.6.1 (our patched build) of ordered supercells with the undoped lattice, on r²SCAN's structures (with rVV10 in a layered host), with no spin–orbit coupling. Our own script unfolds their bands onto the host's. None of these functionals has the carriers' dynamical screening, which narrows a real doped crystal's gap, and only the hybrid has part of their exchange. The gap's narrowing by carriers missed our check: for Si in β-Ga₂O₃ and Zn in GaAs, HSE06 gave only about 12% of that inferred from measurements, and the meta-GGAs about 5%. For 11 isovalent dopants in tetrahedral hosts and In₂O₃, HSE06's change of gap, with the lattice free, always had the measured sign, and a median error of 0.02 eV, or 18% (15 to 34% in the meta-GGAs). It missed our check on the differences between one host's dopants. The array's shape matters. For 147 dopants in two shapes of cell, scaled to one concentration, r²SCAN's change of gap differed by a median of 0.012 eV (28% of it), and for one in ten by over 0.04 eV, or more than its own size. The edges are the host's own, at Γ and at Γ, and each is the mean of any states that the dopant splits, at one k-point of the cell. Its own states, a split-off one or another valley may lie further into the gap."], "members": [{"member": "O", "note": "In HSE06, r²SCAN, TASK and LAK its effect on the Fermi level is uncertain.", "HSE06": -0.555, "r²SCAN": -0.326, "TASK": -0.377, "LAK": -0.348}, {"member": "F", "note": "It lowers its site's symmetry to the point group m. Another site or form lies close, and the other methods might prefer it. In HSE06, r²SCAN, TASK and LAK a band edge isn't well defined."}, {"member": "Si", "note": "In HSE06 it has a moment. In HSE06, r²SCAN, TASK and LAK a band edge isn't well defined."}, {"member": "P", "note": "In HSE06, r²SCAN, TASK and LAK a band edge isn't well defined."}, {"member": "S", "note": "In HSE06, r²SCAN, TASK and LAK its carriers are neither clearly free nor clearly bound. In HSE06, r²SCAN, TASK and LAK a band edge isn't well defined."}, {"member": "Cl", "note": "The dopant's neighbours lie only 2.40 Å from the next dopant's, so this structure and its levels may be peculiar to this array. In r²SCAN its carriers are neither clearly free nor clearly bound. In HSE06, r²SCAN, TASK and LAK a band edge isn't well defined."}, {"member": "Ge", "note": "In HSE06 it has a moment. In HSE06, r²SCAN, TASK and LAK a band edge isn't well defined."}, {"member": "As", "note": "In HSE06, r²SCAN, TASK and LAK a band edge isn't well defined."}, {"member": "Se", "note": "In HSE06, r²SCAN, TASK and LAK its carriers are neither clearly free nor clearly bound. In HSE06, r²SCAN, TASK and LAK a band edge isn't well defined."}, {"member": "Sn", "note": "In HSE06 it has a moment. ", "HSE06": 0.036, "r²SCAN": 0.073, "TASK": -0.023, "LAK": 0.032}, {"member": "Sb", "note": "In HSE06, r²SCAN, TASK and LAK a band edge isn't well defined."}, {"member": "Te", "note": "The dopant's neighbours lie only 2.54 Å from the next dopant's, so this structure and its levels may be peculiar to this array. In HSE06, r²SCAN, TASK and LAK its carriers are neither clearly free nor clearly bound. In HSE06, r²SCAN, TASK and LAK a band edge isn't well defined."}, {"member": "Bi", "note": "In HSE06, r²SCAN, TASK and LAK other states lie between the host's edges, so the cell's own gap is narrower.", "HSE06": 0.06, "r²SCAN": 0.085, "TASK": 0.008, "LAK": 0.048}], "agreement": {"margin": 0.01, "all methods": {"on_each_member's_sign": {"agree": 1, "disagree": 1, "too_close_to_tell": 1}, "on_each_pair's_order": {"agree": 3, "disagree": 0}}, "r²SCAN against HSE06": {"on_each_member's_sign": {"agree": 3, "disagree": 0}, "on_each_pair's_order": {"agree": 3, "disagree": 0}, "mean_difference": 0.097, "mean_absolute_difference_as_percent_of_the_mean_size": 44.7, "mean_absolute_difference_in_changes_between_members_as_percent_of_their_mean_size": 33.2}, "TASK against HSE06": {"on_each_member's_sign": {"agree": 1, "disagree": 1, "too_close_to_tell": 1}, "on_each_pair's_order": {"agree": 3, "disagree": 0}, "mean_difference": 0.0223, "mean_absolute_difference_as_percent_of_the_mean_size": 44.4, "mean_absolute_difference_in_changes_between_members_as_percent_of_their_mean_size": 38.5}, "LAK against HSE06": {"on_each_member's_sign": {"agree": 3, "disagree": 0}, "on_each_pair's_order": {"agree": 3, "disagree": 0}, "mean_difference": 0.0637, "mean_absolute_difference_as_percent_of_the_mean_size": 34.3, "mean_absolute_difference_in_changes_between_members_as_percent_of_their_mean_size": 35.6}}}, {"quantity": "the change in the gap once the lattice is free, in eV", "methods_and_checks": ["Plane-wave PAW calculations in VASP 6.6.1 (our patched build) of ordered supercells with the undoped lattice, on r²SCAN's structures (with rVV10 in a layered host), with no spin–orbit coupling. Our own script unfolds their bands onto the host's. None of these functionals has the carriers' dynamical screening, which narrows a real doped crystal's gap, and only the hybrid has part of their exchange. The gap's narrowing by carriers missed our check: for Si in β-Ga₂O₃ and Zn in GaAs, HSE06 gave only about 12% of that inferred from measurements, and the meta-GGAs about 5%. For 11 isovalent dopants in tetrahedral hosts and In₂O₃, HSE06's change of gap, with the lattice free, always had the measured sign, and a median error of 0.02 eV, or 18% (15 to 34% in the meta-GGAs). It missed our check on the differences between one host's dopants. The array's shape matters. For 147 dopants in two shapes of cell, scaled to one concentration, r²SCAN's change of gap differed by a median of 0.012 eV (28% of it), and for one in ten by over 0.04 eV, or more than its own size. The edges are the host's own, at Γ and at Γ, and each is the mean of any states that the dopant splits, at one k-point of the cell. Its own states, a split-off one or another valley may lie further into the gap. To that is added the undoped host's change of gap, in r²SCAN, under the strain that would free the doped cell."], "members": [{"member": "O", "note": "In HSE06, r²SCAN, TASK and LAK its effect on the Fermi level is uncertain.", "HSE06": -0.646, "r²SCAN": -0.417, "TASK": -0.468, "LAK": -0.439}, {"member": "F", "note": "It lowers its site's symmetry to the point group m. Another site or form lies close, and the other methods might prefer it. In HSE06, r²SCAN, TASK and LAK a band edge isn't well defined."}, {"member": "Si", "note": "In HSE06 it has a moment. In HSE06, r²SCAN, TASK and LAK a band edge isn't well defined."}, {"member": "P", "note": "In HSE06, r²SCAN, TASK and LAK a band edge isn't well defined."}, {"member": "S", "note": "In HSE06, r²SCAN, TASK and LAK its carriers are neither clearly free nor clearly bound. In HSE06, r²SCAN, TASK and LAK a band edge isn't well defined."}, {"member": "Cl", "note": "The dopant's neighbours lie only 2.40 Å from the next dopant's, so this structure and its levels may be peculiar to this array. In r²SCAN its carriers are neither clearly free nor clearly bound. In HSE06, r²SCAN, TASK and LAK a band edge isn't well defined."}, {"member": "Ge", "note": "In HSE06 it has a moment. In HSE06, r²SCAN, TASK and LAK a band edge isn't well defined."}, {"member": "As", "note": "In HSE06, r²SCAN, TASK and LAK a band edge isn't well defined."}, {"member": "Se", "note": "In HSE06, r²SCAN, TASK and LAK its carriers are neither clearly free nor clearly bound. In HSE06, r²SCAN, TASK and LAK a band edge isn't well defined."}, {"member": "Sn", "note": "In HSE06 it has a moment. ", "HSE06": -0.492, "r²SCAN": -0.456, "TASK": -0.551, "LAK": -0.497}, {"member": "Sb", "note": "In HSE06, r²SCAN, TASK and LAK a band edge isn't well defined."}, {"member": "Te", "note": "The dopant's neighbours lie only 2.54 Å from the next dopant's, so this structure and its levels may be peculiar to this array. In HSE06, r²SCAN, TASK and LAK its carriers are neither clearly free nor clearly bound. In HSE06, r²SCAN, TASK and LAK a band edge isn't well defined."}, {"member": "Bi", "note": "In HSE06, r²SCAN, TASK and LAK other states lie between the host's edges, so the cell's own gap is narrower.", "HSE06": -0.484, "r²SCAN": -0.46, "TASK": -0.537, "LAK": -0.497}], "agreement": {"margin": 0.01, "all methods": {"on_each_member's_sign": {"agree": 3, "disagree": 0}, "on_each_pair's_order": {"agree": 0, "disagree": 2, "too_close_to_tell": 1}}, "r²SCAN against HSE06": {"on_each_member's_sign": {"agree": 3, "disagree": 0}, "on_each_pair's_order": {"agree": 0, "disagree": 2, "too_close_to_tell": 1}, "mean_difference": 0.0963, "mean_absolute_difference_as_percent_of_the_mean_size": 17.8, "mean_absolute_difference_in_changes_between_members_as_percent_of_their_mean_size": 126.5}, "TASK against HSE06": {"on_each_member's_sign": {"agree": 3, "disagree": 0}, "on_each_pair's_order": {"agree": 0, "disagree": 2, "too_close_to_tell": 1}, "mean_difference": 0.022, "mean_absolute_difference_as_percent_of_the_mean_size": 17.9, "mean_absolute_difference_in_changes_between_members_as_percent_of_their_mean_size": 146.3}, "LAK against HSE06": {"on_each_member's_sign": {"agree": 3, "disagree": 0}, "on_each_pair's_order": {"agree": 0, "disagree": 2, "too_close_to_tell": 1}, "mean_difference": 0.063, "mean_absolute_difference_as_percent_of_the_mean_size": 13.9, "mean_absolute_difference_in_changes_between_members_as_percent_of_their_mean_size": 135.8}}}, {"quantity": "the lattice's mean linear strain over the dopants' density, in Å³", "methods_and_checks": ["r²SCAN in VASP 6.6.1 (our patched build): the stress of an ordered supercell, relaxed at the undoped lattice, over the host's stiffness. Against measured lattices, for 17 dopants in Si, Ge, diamond, GaAs, GaSb and two oxides, the median error in the strain over the dopants' density was 0.25 Å³, or 9%, with every sign right, which passed our check. In those oxides, Nb's in SrTiO₃ was 1% too large, and Sn's in In₂O₃ 37% too small. It has no layered host."], "members": [{"member": "O", "note": "In HSE06, r²SCAN, TASK and LAK its effect on the Fermi level is uncertain.", "r²SCAN": 1.48}, {"member": "F", "note": "It lowers its site's symmetry to the point group m. Another site or form lies close, and the other methods might prefer it. In HSE06, r²SCAN, TASK and LAK a band edge isn't well defined.", "r²SCAN": 1.56}, {"member": "Si", "note": "In HSE06 it has a moment. In HSE06, r²SCAN, TASK and LAK a band edge isn't well defined.", "r²SCAN": 5.66}, {"member": "P", "note": "In HSE06, r²SCAN, TASK and LAK a band edge isn't well defined.", "r²SCAN": 4.91}, {"member": "S", "note": "In HSE06, r²SCAN, TASK and LAK its carriers are neither clearly free nor clearly bound. In HSE06, r²SCAN, TASK and LAK a band edge isn't well defined.", "r²SCAN": 5.22}, {"member": "Cl", "note": "The dopant's neighbours lie only 2.40 Å from the next dopant's, so this structure and its levels may be peculiar to this array. In r²SCAN its carriers are neither clearly free nor clearly bound. In HSE06, r²SCAN, TASK and LAK a band edge isn't well defined.", "r²SCAN": 5.93}, {"member": "Ge", "note": "In HSE06 it has a moment. In HSE06, r²SCAN, TASK and LAK a band edge isn't well defined.", "r²SCAN": 6.0}, {"member": "As", "note": "In HSE06, r²SCAN, TASK and LAK a band edge isn't well defined.", "r²SCAN": 5.95}, {"member": "Se", "note": "In HSE06, r²SCAN, TASK and LAK its carriers are neither clearly free nor clearly bound. In HSE06, r²SCAN, TASK and LAK a band edge isn't well defined.", "r²SCAN": 6.4}, {"member": "Sn", "note": "In HSE06 it has a moment. ", "r²SCAN": 8.33}, {"member": "Sb", "note": "In HSE06, r²SCAN, TASK and LAK a band edge isn't well defined.", "r²SCAN": 8.55}, {"member": "Te", "note": "The dopant's neighbours lie only 2.54 Å from the next dopant's, so this structure and its levels may be peculiar to this array. In HSE06, r²SCAN, TASK and LAK its carriers are neither clearly free nor clearly bound. In HSE06, r²SCAN, TASK and LAK a band edge isn't well defined.", "r²SCAN": 8.76}, {"member": "Bi", "note": "In HSE06, r²SCAN, TASK and LAK other states lie between the host's edges, so the cell's own gap is narrower.", "r²SCAN": 9.26}]}, {"quantity": "the scattering potential for electrons, in eV Å³", "methods_and_checks": ["Plane-wave PAW calculations in VASP 6.6.1 (our patched build) of ordered supercells with the undoped lattice, on r²SCAN's structures (with rVV10 in a layered host), with no spin–orbit coupling. Our own script unfolds their bands onto the host's. The array folds host states near the conduction edge onto each other, and the dopant's self-consistent potential mixes them. The scattering potential is the root-mean-square matrix element between those that first become nearly level, about 1.21 eV from the edge and 0.61 Å⁻¹ apart, times the cell's volume. Where a second band is nearly level at the same wavevector, the mean includes the element with it too, which may be zero by symmetry. In the Born approximation the rate of scattering between them goes as its square. It isn't a mobility, and says nothing of scattering between other states. It's left out where the dopant mixes them strongly with further levels. It hasn't been checked against measurements."], "members": [{"member": "P", "note": "In HSE06, r²SCAN, TASK and LAK a band edge isn't well defined.", "HSE06": 42.0, "r²SCAN": 35.0, "TASK": 45.0, "LAK": 36.0}, {"member": "As", "note": "In HSE06, r²SCAN, TASK and LAK a band edge isn't well defined.", "HSE06": 61.0, "r²SCAN": 52.0, "TASK": 66.0, "LAK": 55.0}], "agreement": {"margin": 10.0, "all methods": {"on_each_member's_sign": {"agree": 2, "disagree": 0}, "on_each_pair's_order": {"agree": 1, "disagree": 0}}, "r²SCAN against HSE06": {"on_each_member's_sign": {"agree": 2, "disagree": 0}, "on_each_pair's_order": {"agree": 1, "disagree": 0}, "mean_difference": -8.0, "mean_absolute_difference_as_percent_of_the_mean_size": 15.5, "mean_absolute_difference_in_changes_between_members_as_percent_of_their_mean_size": 10.5}, "TASK against HSE06": {"on_each_member's_sign": {"agree": 2, "disagree": 0}, "on_each_pair's_order": {"agree": 1, "disagree": 0}, "mean_difference": 4.0, "mean_absolute_difference_as_percent_of_the_mean_size": 7.8, "mean_absolute_difference_in_changes_between_members_as_percent_of_their_mean_size": 10.5}, "LAK against HSE06": {"on_each_member's_sign": {"agree": 2, "disagree": 0}, "on_each_pair's_order": {"agree": 1, "disagree": 0}, "mean_difference": -6.0, "mean_absolute_difference_as_percent_of_the_mean_size": 11.7, "mean_absolute_difference_in_changes_between_members_as_percent_of_their_mean_size": 0.0}}}]}